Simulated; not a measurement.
{"material": "Ba(110) on Ta₂Si(112) (CuAl₂ structure)", "family": "metal films on silicides and a germanide", "design": {"metal": "Ba(110)", "substrate": "Ta2Si(112)"}, "interface": "Ba(110) on Ta₂Si(112) (CuAl₂ structure)", "metal_structure": "bcc", "model": "A clean film on a clean face, at 0 K. It is strained to a common cell with at least six of its atoms to a layer, and never to a smaller one or a multiple of that, even where the two lattices match, so it usually meets the face at many different sites. The work of adhesion is the work to part them, or twice the metal's surface energy if that is less. The contact angle follows from it by the Young–Dupré equation.", "method": "r²SCAN+rVV10 with PAW at 450 eV, in the DFT code. The learned potential PET-MAD searched for the face's reconstruction and the film's placing, and DFT relaxed the lowest that it found, with the ceramic's lower half held and the film's outer layers rigid. There is no dipole correction. The metal's surface energy is for the film's own strain, by r²SCAN+rVV10, with its own PAW datasets and a smooth cutoff centred on 300 eV. The crystal was strained in the plane as the film is, and its planes' spacing was relaxed. A slab of eight such planes, with one cell in the plane and so no room to reconstruct, was relaxed, and counted from that crystal. With no strain that method gives 0.40 J/m², against 0.40 at 450 eV in the DFT code. Each material's crystal, the ceramic's surface energy and an insulator's band edges were calculated once beforehand, and aren't among this design's timed runs. The crystals and edges are from the DFT code, and a surface energy whose method isn't given above is from the DFT code.", "check_against_measurements": {"summary": "No measurement of wetting was found for these crystals, so the values are unchecked. On insulating oxides and halides, the same method's changes were 0.73 J/m² off, against 0.84 for predicting none.", "properties": {}}, "caution": "Some of these results are doubtful; see the notes after them.", "work_of_adhesion_J_per_m2": 0.88, "work_to_part_J_per_m2": 1.97, "work_to_part_before_sides_relax_J_per_m2": 2.32, "work_to_part_by_PET_MAD_J_per_m2": 1.74, "given_back_as_sides_relax_J_per_m2": {"film": 0.27, "ceramic": 0.09}, "contact_angle_degrees": 0, "metal_surface_energy_J_per_m2": 0.44, "ceramic_surface_energy_mean_of_both_faces_J_per_m2": 2.95, "first_layer_above_highest_ceramic_atom_angstrom": 2.33, "first_layer_to_nearest_ceramic_atom": {"Ba–Ta": {"least_angstrom": 3.35, "mean_angstrom": 3.49, "film_atoms": 8, "film_atoms_near_the_least": 8, "near_means_within_angstrom": 0.35}, "Ba–Si": {"least_angstrom": 3.04, "mean_angstrom": 3.35, "film_atoms": 8, "film_atoms_near_the_least": 5, "near_means_within_angstrom": 0.35}}, "in_the_top_angstrom_of_a_cell_of_the_bare_face": "4 Ta and 2 Si", "area_angstrom2": 131.3, "film_principal_strains": [0.0038, -0.0787], "angle_as_laid_between_film_shortest_in_plane_bond_and_face_shortest_repeat_degrees": 52.4, "k_mesh": [5, 1, 1], "crystals": ["Ta₂Si is indexed in I4/mcm, with a = 6.153 Å, c = 5.041 Å, as DFT relaxed it. It started from the Materials Project's entry mp-2783, which PET-MAD relaxed first."], "structure_relaxed_by_PET_MAD": {"cell_angstrom": [[0.0, 5.028, 0.0], [-26.105, 0.0, 0.0], [0.0, 0.0, 31.467]], "elements": ["Ta", "Ta", "Ta", "Ta", "Ta", "Ta", "Ta", "Ta", "Ta", "Si", "Si", "Si", "Si", "Si", "Si", "Ta", "Ta", "Ta", "Ta", "Ta", "Ta", "Si", "Si", "Si", "Ta", "Ta", "Ta", "Ta", "Ta", "Ta", "Si", "Si", "Si", "Ta", "Ta", "Ta", "Ta", "Ta", "Ta", "Ta", "Ta", "Ta", "Si", "Si", "Si", "Si", "Si", "Si", "Ta", "Ta", "Ta", "Ta", "Ta", "Ta", "Ta", "Ta", "Ta", "Si", "Si", "Si", "Ta", "Ta", "Ta", "Ta", "Ta", "Ta", "Si", "Si", "Si", "Ta", "Ta", "Ta", "Ba", "Ba", "Ba", "Ba", "Ba", "Ba", "Ba", "Ba", "Ba", "Ba", "Ba", "Ba", "Ba", "Ba", "Ba", "Ba", "Ba", "Ba", "Ba", "Ba", "Ba", "Ba", "Ba", "Ba", "Ba", "Ba", "Ba", "Ba", "Ba", "Ba", "Ba", "Ba"], "positions_angstrom": [[-6.525, 0.607, 5.5], [-15.227, 0.607, 5.5], [-23.929, 0.607, 5.5], [-0.762, 4.512, 5.949], [-9.463, 4.512, 5.949], [-18.165, 4.512, 5.949], [-3.586, 4.514, 5.953], [-12.288, 4.514, 5.953], [-20.99, 4.514, 5.953], [-4.317, 1.955, 5.599], [-13.018, 1.955, 5.599], [-21.72, 1.955, 5.599], [-0.033, 1.954, 5.601], [-8.735, 1.954, 5.601], [-17.436, 1.954, 5.601], [-6.526, 3.147, 6.502], [-15.228, 3.147, 6.502], [-23.93, 3.147, 6.502], [-2.176, 1.872, 7.152], [-10.878, 1.872, 7.152], [-19.58, 1.872, 7.152], [-0.003, 3.14, 7.974], [-8.704, 3.14, 7.974], [-17.406, 3.14, 7.974], [-5.096, 0.658, 7.954], [-13.798, 0.658, 7.954], [-22.5, 0.658, 7.954], [-7.957, 0.658, 7.955], [-16.659, 0.658, 7.955], [-25.36, 0.658, 7.955], [-4.348, 3.14, 7.974], [-13.05, 3.14, 7.974], [-21.752, 3.14, 7.974], [-2.175, 4.443, 8.684], [-10.877, 4.443, 8.684], [-19.579, 4.443, 8.684], [-6.526, 3.092, 9.45], [-15.222, 3.056, 9.462], [-23.936, 3.058, 9.461], [-0.77, 1.862, 10.181], [-9.492, 1.874, 10.142], [-18.184, 1.842, 10.12], [-4.356, 4.416, 10.133], [-13.073, 4.413, 10.141], [-21.796, 4.387, 10.126], [-26.087, 4.414, 10.139], [-8.698, 4.416, 10.132], [-17.364, 4.388, 10.125], [-3.566, 1.873, 10.143], [-12.287, 1.86, 10.182], [-20.98, 1.841, 10.121], [-6.528, 0.694, 10.929], [-15.218, 0.661, 10.995], [-23.942, 0.664, 10.994], [-2.15, 4.361, 11.611], [-10.897, 4.364, 11.608], [-19.578, 4.297, 11.489], [-26.087, 0.576, 12.644], [-8.677, 0.589, 12.418], [-17.465, 0.513, 12.406], [-5.086, 3.086, 12.22], [-13.87, 3.044, 12.191], [-22.429, 3.021, 12.257], [-7.968, 3.093, 12.219], [-16.734, 3.026, 12.257], [-25.291, 3.052, 12.191], [-4.381, 0.584, 12.418], [-13.076, 0.568, 12.65], [-21.696, 0.508, 12.406], [-2.206, 1.922, 12.75], [-10.856, 1.926, 12.748], [-19.583, 1.893, 12.701], [-12.933, 3.059, 15.306], [-9.83, 4.75, 15.225], [-19.59, 4.138, 15.007], [-15.733, 5.692, 14.876], [-26.236, 3.08, 15.297], [-23.429, 5.708, 14.872], [-32.637, 1.43, 14.813], [-29.356, 4.752, 15.238], [-13.033, 5.326, 18.932], [-9.771, 2.643, 18.918], [-19.598, 5.525, 18.906], [-16.336, 2.921, 18.774], [-26.161, 5.318, 18.94], [-22.857, 2.91, 18.763], [-32.657, 5.105, 18.859], [-29.432, 2.638, 18.93], [-13.093, 2.79, 22.426], [-9.83, 5.304, 22.426], [-19.619, 2.79, 22.426], [-16.356, 5.304, 22.426], [-26.145, 2.79, 22.426], [-22.882, 5.304, 22.426], [-32.672, 2.79, 22.426], [-29.408, 5.304, 22.426], [-13.093, 5.304, 25.967], [-9.83, 2.79, 25.967], [-19.619, 5.304, 25.967], [-16.356, 2.79, 25.967], [-26.145, 5.304, 25.967], [-22.882, 2.79, 25.967], [-32.672, 5.304, 25.967], [-29.408, 2.79, 25.967]]}, "structure_relaxed_by_DFT": {"cell_angstrom": [[0.0, 5.028, 0.0], [-26.105, 0.0, 0.0], [0.0, 0.0, 31.467]], "elements": ["Ta", "Ta", "Ta", "Ta", "Ta", "Ta", "Ta", "Ta", "Ta", "Si", "Si", "Si", "Si", "Si", "Si", "Ta", "Ta", "Ta", "Ta", "Ta", "Ta", "Si", "Si", "Si", "Ta", "Ta", "Ta", "Ta", "Ta", "Ta", "Si", "Si", "Si", "Ta", "Ta", "Ta", "Ta", "Ta", "Ta", "Ta", "Ta", "Ta", "Si", "Si", "Si", "Si", "Si", "Si", "Ta", "Ta", "Ta", "Ta", "Ta", "Ta", "Ta", "Ta", "Ta", "Si", "Si", "Si", "Ta", "Ta", "Ta", "Ta", "Ta", "Ta", "Si", "Si", "Si", "Ta", "Ta", "Ta", "Ba", "Ba", "Ba", "Ba", "Ba", "Ba", "Ba", "Ba", "Ba", "Ba", "Ba", "Ba", "Ba", "Ba", "Ba", "Ba", "Ba", "Ba", "Ba", "Ba", "Ba", "Ba", "Ba", "Ba", "Ba", "Ba", "Ba", "Ba", "Ba", "Ba", "Ba", "Ba"], "positions_angstrom": [[-6.525, 0.607, 5.5], [-15.227, 0.607, 5.5], [-23.929, 0.607, 5.5], [-0.762, 4.512, 5.949], [-9.463, 4.512, 5.949], [-18.165, 4.512, 5.949], [-3.586, 4.514, 5.953], [-12.288, 4.514, 5.953], [-20.99, 4.514, 5.953], [-4.317, 1.955, 5.599], [-13.018, 1.955, 5.599], [-21.72, 1.955, 5.599], [-0.033, 1.954, 5.601], [-8.735, 1.954, 5.601], [-17.436, 1.954, 5.601], [-6.526, 3.147, 6.502], [-15.228, 3.147, 6.502], [-23.93, 3.147, 6.502], [-2.176, 1.872, 7.152], [-10.878, 1.872, 7.152], [-19.58, 1.872, 7.152], [-0.003, 3.14, 7.974], [-8.704, 3.14, 7.974], [-17.406, 3.14, 7.974], [-5.096, 0.658, 7.954], [-13.798, 0.658, 7.954], [-22.5, 0.658, 7.954], [-7.957, 0.658, 7.955], [-16.659, 0.658, 7.955], [-25.36, 0.658, 7.955], [-4.348, 3.14, 7.974], [-13.05, 3.14, 7.974], [-21.752, 3.14, 7.974], [-2.175, 4.443, 8.684], [-10.877, 4.443, 8.684], [-19.579, 4.443, 8.684], [-6.526, 3.124, 9.45], [-15.224, 3.099, 9.466], [-23.934, 3.1, 9.466], [-0.741, 1.871, 10.181], [-9.471, 1.884, 10.14], [-18.157, 1.859, 10.122], [-4.345, 4.427, 10.15], [-13.057, 4.421, 10.151], [-21.785, 4.402, 10.15], [-26.102, 4.421, 10.152], [-8.708, 4.427, 10.149], [-17.372, 4.402, 10.151], [-3.582, 1.884, 10.14], [-12.312, 1.871, 10.181], [-21.001, 1.859, 10.122], [-6.527, 0.694, 10.875], [-15.208, 0.67, 10.942], [-23.948, 0.67, 10.941], [-2.159, 4.387, 11.637], [-10.895, 4.389, 11.634], [-19.579, 4.357, 11.517], [-26.087, 0.635, 12.597], [-8.659, 0.603, 12.401], [-17.444, 0.574, 12.396], [-5.104, 3.109, 12.223], [-13.922, 3.107, 12.185], [-22.416, 3.074, 12.3], [-7.951, 3.11, 12.223], [-16.741, 3.073, 12.302], [-25.235, 3.107, 12.184], [-4.396, 0.602, 12.402], [-13.07, 0.635, 12.602], [-21.714, 0.575, 12.396], [-2.236, 1.978, 12.759], [-10.817, 1.982, 12.756], [-19.579, 1.98, 12.698], [-12.968, 3.14, 15.4], [-9.817, 4.725, 15.198], [-19.583, 4.437, 15.013], [-15.642, 5.655, 14.84], [-26.214, 3.168, 15.386], [-23.525, 5.667, 14.837], [-32.641, 1.345, 14.82], [-29.376, 4.717, 15.207], [-13.072, 5.306, 18.967], [-9.804, 2.642, 18.843], [-19.607, 5.444, 19.044], [-16.384, 2.837, 18.686], [-26.141, 5.313, 18.963], [-22.828, 2.841, 18.688], [-32.66, 5.136, 18.888], [-29.408, 2.643, 18.844], [-13.085, 2.786, 22.438], [-9.822, 5.3, 22.438], [-19.611, 2.786, 22.438], [-16.348, 5.3, 22.438], [-26.137, 2.786, 22.438], [-22.874, 5.3, 22.438], [-32.664, 2.786, 22.438], [-29.4, 5.3, 22.438], [-13.085, 5.3, 25.98], [-9.822, 2.786, 25.98], [-19.611, 5.3, 25.98], [-16.348, 2.786, 25.98], [-26.137, 5.3, 25.98], [-22.874, 2.786, 25.98], [-32.664, 5.3, 25.98], [-29.4, 2.786, 25.98]]}, "work_of_adhesion_is_capped": "The calculated work to part is larger than the metal's own work of cohesion, so the work of adhesion is the latter. The work to part is the interface's, and a margin of under about 0.1 J/m² doesn't settle which would break first.", "notes_on_the_results": {"warnings": ["The first layer's atoms have moved sideways against one another by 0.9 Å in rms, so that layer has turned or rearranged under the rest of the film, and the results are for that structure. In PET-MAD this placing takes 1.74 J/m² to part, against a median of 1.73 for all 16.", "To fit the cell, the film's area is reduced by over 5%, and it's strained by over 7% in one direction, far more than a thick film would hold. The metal's surface energy is that strained film's. The comparison with measurements used unstrained ones, so it doesn't test this one.", "The work to part, the contact angle and any cap on the work of adhesion are the strained film's too. A thick film or a drop would shed the strain, and its values would need a less strained cell."]}, "run_times": ["search of a film's placings with PET-MAD (104 atoms): 133 s on 16 vCPUs (AMD EPYC).", "r²SCAN+rVV10 relaxation of a slab, 5 runs (32 to 104 atoms): 20 to 542 s each on 16 vCPUs (AMD EPYC, Intel Xeon).", "r²SCAN+rVV10 relaxation of a metal's crystal and slab, 2 runs (8 atoms): 9 to 85 s each on 16 vCPUs (AMD EPYC, Intel Xeon)."]}